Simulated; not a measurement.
{"material": "amorphous SiO₂/largely crystalline HfO₂ with an oxide layer of 75% Al and 25% Hg", "family": "dipole layers between amorphous silica and largely crystalline hafnia", "design": {"dopant": "Al", "codopant": "Hg", "share": 25}, "added_cations_1e14_per_cm2": {"Al": 5.44, "Hg": 1.81}, "method": "Learned potentials made this structure. NEP89 quenched the two films, and PET-MAD relaxed them, and then, with every mass set to 25 u, melted the middle of the stack at 5000 K, held it at 3200 K for 4.5 ps, cooled it to 1400 K in 9 ps and then to 100 K, and relaxed it. r²SCAN at 500 eV (PAW, Γ point, dipole correction) then relaxed it for up to 12 steps, towards 0.12 eV/Å. Atoms tagged 0 stayed where the potentials put them, and those tagged 2 moved as one body. The undoped stacks' and crystalline oxides' values were calculated beforehand in the DFT code, with the same PAW files. A threshold shift is the vacuum step of a blank, which is the same stack with a layer of HfO₂, less this stack's.", "check_against_measurements": "This method missed its check: for six elements, differences between mean shifts were 0.32 V off, where 0.25 was allowed and predicting no change gives 0.44. That supports a large change's direction, and not its size. The other quantities are unchecked. Measured with Al alone, in other stacks: +40 mV for each 10¹⁴/cm² (Suarez-Segovia et al., IEEE Electron Device Letters), and +0.12 V for 0.56 nm of its oxide (Zheng et al., IEEE Transactions on Electron Devices, 2022). No measured shift was compared for Hg.", "limits": "There is no silicon channel, gate metal or fixed charge, and the layer was put at the interface by hand. The potentials have no explicit long-range electrostatics. PET-MAD's energies favour large dipoles more than r²SCAN's do, so it probably exaggerates differences between layers. The slab's free faces can set its gap. The melt's height is fixed by an assumed volume for each oxide, which the added thickness mostly repeats.", "note": "This is one small glass. Its step scatters from glass to glass by 0.6 to 1.2 V, depending on the layer, so only the mean of many is a prediction. A state's shares are as the DFT code divides it among the atoms, and another division would give other shares.", "zero_of_the_shifts": "The blank only adds HfO₂ to HfO₂, which should shift nothing, yet its vacuum step lies 0.26 ± 0.05 V from that of the stack with no layer, for an unknown cause. So the zero of these shifts is unsure by about that much, and those from the blank were mostly more negative than the measured ones.", "threshold_shift_of_all_cells_V": {"mean": -0.363, "standard_error": 0.088, "cells": 101, "mean_from_the_stack_with_no_layer": -0.082}, "r2SCAN": {"vacuum_step_hafnia_less_silica_eV": -0.758, "slab_gap_eV": 1.029, "highest_filled_state_shares": {"O": 0.96, "Si": 0.0, "Hf": 0.04, "Al": 0.0, "Hg": 0.0}, "lowest_empty_state_shares": {"O": 0.48, "Si": 0.01, "Hf": 0.04, "Al": 0.01, "Hg": 0.46}, "threshold_shift_V": -0.86, "largest_force_left_eV_per_angstrom": 0.564, "dopants": {"Al": {"effective_coordination_number": 3.77, "oxygen_bond_angstrom": 1.755, "share_of_its_oxygens_on_Si": 0.53, "share_of_its_oxygens_on_Hf": 0.47}, "Hg": {"effective_coordination_number": 2.66, "oxygen_bond_angstrom": 2.179, "share_of_its_oxygens_on_Si": 0.5, "share_of_its_oxygens_on_Hf": 0.5}}, "Si_O_Si_bridges": 40, "oxygens_on_one_Si": 16, "O_O_bonds": 0}, "structure_from_the_learned_potentials": {"cell_angstrom": [10.5, 10.5, 29.0], "elements": "O O O O Si O Si O O O O O Si O O Si Si Si O Si Si O O O Si O Si O O Si O O O Si O O O O O Si Si O O Si O O O O O Si Si O O O O O O Si Si O Si O O O Si Si O O Si O O Si O O Hf Hf O O O O O O O O O Hf Hf O Hf O Hf Hf Hf Hf O O Hf O Hf O O O O O O O O Hf Hf O Hf Hf Hf O O O Hf O O O O O O Hf O Hf O O O O O O Hf Hf O O O Hf O O O O Hf Hf O Al O O O O O Al O Al O Al O Hg Al O Hg O Al", "tags": "1011000011011110101110010000111011011111000100010111010000001110010100101121121211222112121112222122121112122222112222212112111112122121111222121111111111111111111", "positions_angstrom": [[3.904, 8.947, 9.355], [8.443, 6.073, 8.013], [9.844, 4.097, 14.684], [7.085, 1.039, 11.525], [9.724, 2.888, 8.494], [2.887, 0.908, 8.199], [4.263, 3.494, 7.166], [10.034, 6.24, 6.003], [1.177, 9.413, 9.961], [3.203, 2.431, 11.346], [4.219, 4.968, 6.5], [8.565, 6.44, 10.6], [4.343, 2.604, 10.195], [5.399, 7.06, 10.548], [0.41, 6.705, 10.889], [7.697, 0.242, 6.024], [2.402, 3.335, 12.458], [8.454, 5.959, 6.38], [5.498, 3.404, 10.969], [1.759, 6.141, 11.5], [5.781, 6.68, 12.1], [3.634, 6.554, 8.361], [2.22, 6.694, 6.197], [4.984, 10.126, 12.034], [1.938, 1.7, 7.112], [7.77, 4.581, 5.79], [6.352, 8.117, 6.284], [4.83, 7.526, 6.139], [7.412, 4.408, 9.674], [5.908, 0.236, 10.865], [8.146, 3.359, 11.953], [3.028, 2.708, 6.41], [8.935, 8.866, 9.228], [8.709, 5.345, 9.406], [8.655, 2.882, 7.307], [9.287, 1.927, 9.746], [4.417, 6.284, 12.912], [6.628, 5.325, 12.168], [1.967, 4.565, 11.479], [6.941, 4.087, 11.2], [7.491, 9.409, 8.667], [9.236, 10.458, 5.58], [0.541, 7.594, 8.098], [4.229, 9.96, 13.424], [6.641, 9.567, 5.552], [3.904, 3.24, 8.759], [10.012, 4.357, 9.129], [6.596, 9.624, 9.956], [6.643, 8.289, 7.866], [4.026, 7.392, 9.716], [9.587, 5.7, 14.629], [2.534, 9.224, 15.929], [7.672, 0.173, 7.658], [9.305, 1.033, 12.867], [0.144, 10.117, 7.865], [0.609, 8.67, 5.697], [5.844, 3.1, 6.996], [0.024, 8.908, 8.946], [0.727, 7.261, 6.497], [7.322, 1.73, 5.472], [9.566, 7.043, 11.74], [1.106, 2.56, 12.949], [2.896, 6.945, 10.749], [1.306, 0.767, 5.94], [0.179, 10.134, 6.235], [3.218, 7.107, 13.574], [0.671, 2.4, 7.913], [9.542, 6.144, 13.07], [3.73, 6.478, 6.764], [7.495, 7.1, 5.738], [4.892, 1.098, 9.926], [7.357, 3.101, 6.378], [5.815, 4.979, 18.477], [4.766, 10.34, 17.638], [7.428, 7.166, 23.1], [1.354, 4.846, 18.94], [3.65, 3.058, 17.078], [8.576, 1.917, 23.528], [4.578, 8.782, 19.923], [8.902, 3.668, 21.715], [2.147, 5.273, 16.943], [0.742, 3.218, 17.964], [3.325, 5.413, 23.526], [0.928, 3.664, 21.522], [0.889, 8.916, 23.481], [1.615, 7.392, 16.569], [0.462, 10.251, 18.909], [8.577, 8.915, 23.528], [5.312, 3.121, 18.38], [6.176, 3.669, 21.515], [4.575, 8.822, 16.444], [3.785, 0.064, 19.324], [3.041, 7.44, 19.606], [7.428, 3.667, 23.102], [3.331, 8.92, 23.524], [6.135, 8.918, 23.469], [4.767, 8.919, 21.995], [3.254, 0.634, 13.873], [10.019, 8.917, 22.006], [3.33, 1.917, 23.524], [9.218, 1.72, 16.073], [3.647, 3.667, 21.707], [9.514, 8.594, 12.117], [9.782, 8.986, 19.967], [1.205, 6.866, 18.548], [3.652, 7.167, 21.715], [0.178, 6.59, 15.482], [4.767, 1.919, 21.994], [7.431, 0.166, 23.101], [0.886, 1.918, 23.483], [10.019, 1.918, 22.007], [2.181, 3.665, 23.105], [7.052, 5.822, 17.08], [6.182, 7.63, 16.085], [8.9, 7.17, 21.71], [6.131, 5.418, 23.472], [2.181, 7.167, 23.106], [6.178, 7.165, 21.513], [0.93, 7.17, 21.521], [10.108, 5.456, 19.805], [3.651, 0.17, 21.708], [3.038, 5.404, 19.814], [7.967, 7.168, 18.192], [2.186, 0.166, 23.106], [3.274, 6.76, 15.174], [3.556, 4.66, 15.618], [0.397, 10.337, 14.315], [9.77, 1.335, 19.153], [4.549, 1.901, 19.808], [0.883, 5.421, 23.473], [3.566, 7.556, 17.686], [8.573, 5.42, 23.524], [4.764, 5.416, 21.997], [9.682, 7.323, 18.974], [6.135, 1.92, 23.468], [8.218, 9.307, 14.487], [8.517, 4.524, 17.328], [8.966, 2.614, 17.75], [2.156, 0.893, 18.338], [8.904, 0.167, 21.715], [0.929, 0.166, 21.526], [6.178, 0.166, 21.515], [10.336, 2.118, 14.387], [10.015, 5.42, 22.0], [3.268, 8.661, 13.246], [2.026, 2.254, 17.239], [2.126, 9.252, 19.627], [1.798, 6.562, 13.076], [6.97, 2.293, 17.916], [0.14, 8.779, 17.542], [6.574, 7.735, 12.994], [9.544, 9.786, 13.37], [3.168, 3.86, 13.848], [1.973, 0.11, 14.942], [1.512, 1.695, 15.677], [7.223, 7.827, 14.616], [8.109, 6.28, 15.154], [6.455, 3.119, 14.715], [2.641, 10.081, 9.266], [5.222, 9.642, 14.673], [7.153, 0.692, 14.528], [5.532, 4.773, 15.789], [8.639, 1.79, 11.37]]}, "structure_after_r2SCAN": {"cell_angstrom": [10.5, 10.5, 29.0], "elements": "O O O O Si O Si O O O O O Si O O Si Si Si O Si Si O O O Si O Si O O Si O O O Si O O O O O Si Si O O Si O O O O O Si Si O O O O O O Si Si O Si O O O Si Si O O Si O O Si O O Hf Hf O O O O O O O O O Hf Hf O Hf O Hf Hf Hf Hf O O Hf O Hf O O O O O O O O Hf Hf O Hf Hf Hf O O O Hf O O O O O O Hf O Hf O O O O O O Hf Hf O O O Hf O O O O Hf Hf O Al O O O O O Al O Al O Al O Hg Al O Hg O Al", "tags": "1011000011011110101110010000111011011111000100010111010000001110010100101121121211222112121112222122121112122222112222212112111112122121111222121111111111111111111", "positions_angstrom": [[3.904, 8.992, 9.29], [8.443, 6.073, 8.013], [9.583, 3.927, 14.571], [6.944, 1.152, 11.471], [9.724, 2.888, 8.494], [2.887, 0.908, 8.199], [4.263, 3.494, 7.166], [10.034, 6.24, 6.003], [1.167, 9.429, 9.974], [3.084, 2.496, 11.311], [4.219, 4.968, 6.5], [8.568, 6.385, 10.571], [4.253, 2.608, 10.193], [5.406, 7.105, 10.48], [0.418, 6.822, 10.878], [7.697, 0.242, 6.024], [2.268, 3.391, 12.403], [8.454, 5.959, 6.38], [5.388, 3.466, 10.958], [1.773, 6.302, 11.513], [5.752, 6.718, 12.02], [3.634, 6.554, 8.361], [2.22, 6.694, 6.197], [4.956, 10.074, 12.016], [1.938, 1.7, 7.112], [7.77, 4.581, 5.79], [6.352, 8.117, 6.284], [4.83, 7.526, 6.139], [7.441, 4.319, 9.638], [5.839, 0.238, 10.838], [7.955, 3.345, 12.066], [3.028, 2.708, 6.41], [8.931, 8.863, 9.24], [8.713, 5.32, 9.372], [8.655, 2.882, 7.307], [9.26, 1.986, 9.798], [4.426, 6.146, 12.798], [6.663, 5.393, 12.026], [1.913, 4.713, 11.534], [6.841, 4.102, 11.102], [7.491, 9.409, 8.667], [9.236, 10.458, 5.58], [0.541, 7.594, 8.098], [4.39, 10.034, 13.495], [6.641, 9.567, 5.552], [3.904, 3.24, 8.759], [10.012, 4.357, 9.129], [6.59, 9.658, 9.952], [6.643, 8.289, 7.866], [4.024, 7.445, 9.662], [9.522, 5.56, 14.526], [2.367, 9.037, 15.797], [7.672, 0.173, 7.658], [9.142, 0.971, 12.85], [0.144, 10.117, 7.865], [0.609, 8.67, 5.697], [5.844, 3.1, 6.996], [0.024, 8.908, 8.946], [0.727, 7.261, 6.497], [7.322, 1.73, 5.472], [9.539, 7.015, 11.703], [0.931, 2.614, 12.81], [2.918, 7.061, 10.742], [1.306, 0.767, 5.94], [0.179, 10.134, 6.235], [3.353, 6.988, 13.631], [0.671, 2.4, 7.913], [9.586, 6.022, 12.977], [3.73, 6.478, 6.764], [7.495, 7.1, 5.738], [4.779, 1.096, 9.959], [7.357, 3.101, 6.378], [5.618, 4.812, 18.19], [4.64, 10.099, 17.476], [7.317, 6.974, 22.918], [1.251, 4.62, 18.875], [3.58, 2.812, 16.975], [8.464, 1.724, 23.345], [4.454, 8.573, 19.744], [8.791, 3.475, 21.532], [2.11, 5.032, 16.845], [0.604, 3.043, 17.784], [3.214, 5.22, 23.343], [0.817, 3.471, 21.34], [0.778, 8.723, 23.298], [1.519, 7.193, 16.516], [0.359, 10.054, 18.81], [8.466, 8.722, 23.346], [5.231, 2.909, 18.255], [6.065, 3.476, 21.333], [4.401, 8.625, 16.266], [3.666, -0.15, 19.191], [2.905, 7.246, 19.511], [7.317, 3.474, 22.919], [3.22, 8.727, 23.342], [6.024, 8.725, 23.287], [4.656, 8.726, 21.812], [3.173, 0.512, 13.826], [9.908, 8.724, 21.823], [3.219, 1.724, 23.342], [8.909, 1.552, 15.866], [3.536, 3.474, 21.525], [9.361, 8.537, 12.107], [9.638, 8.807, 19.791], [1.092, 6.624, 18.448], [3.54, 6.974, 21.532], [0.108, 6.341, 15.422], [4.656, 1.726, 21.812], [7.32, -0.027, 22.919], [0.775, 1.725, 23.3], [9.908, 1.725, 21.824], [2.07, 3.472, 22.922], [6.948, 5.66, 16.95], [6.037, 7.462, 15.893], [8.789, 6.977, 21.527], [6.019, 5.225, 23.29], [2.07, 6.974, 22.923], [6.066, 6.972, 21.331], [0.818, 6.977, 21.339], [9.964, 5.222, 19.634], [3.539, -0.023, 21.526], [2.96, 5.199, 19.653], [7.874, 7.015, 17.999], [2.074, -0.026, 22.924], [3.326, 6.504, 15.174], [3.569, 4.439, 15.591], [0.335, 10.289, 14.13], [9.648, 1.164, 18.973], [4.426, 1.703, 19.619], [0.772, 5.228, 23.291], [3.437, 7.422, 17.562], [8.462, 5.227, 23.342], [4.653, 5.224, 21.814], [9.566, 7.112, 18.867], [6.024, 1.727, 23.286], [8.259, 9.118, 14.583], [8.393, 4.352, 17.226], [8.859, 2.48, 17.652], [2.035, 0.706, 18.201], [8.792, -0.026, 21.533], [0.818, -0.027, 21.343], [6.067, -0.027, 21.333], [10.291, 1.971, 14.251], [9.904, 5.227, 21.818], [3.79, 8.523, 13.679], [1.928, 2.075, 17.14], [2.006, 9.053, 19.487], [1.863, 6.811, 13.066], [6.88, 2.046, 17.775], [0.081, 8.565, 17.424], [6.504, 7.742, 12.973], [9.376, 9.707, 13.368], [3.02, 3.798, 13.823], [1.878, -0.041, 14.856], [1.376, 1.551, 15.57], [7.22, 7.73, 14.565], [8.012, 6.108, 14.994], [6.938, 3.703, 14.011], [2.609, 10.089, 9.244], [5.437, 10.044, 14.773], [7.13, 0.579, 15.352], [5.646, 4.328, 15.572], [8.542, 1.756, 11.367]]}, "run_times": ["melt and quench of 2 cells with the learned potential PET-MAD, 64 runs (163 atoms): 2,232 to 5,127 s each on 4 vCPUs (AMD EPYC, Intel Xeon).", "r²SCAN relaxation, 123 runs (163 atoms): 96 to 1,731 s each on 16 vCPUs (AMD EPYC, Intel Xeon).", "HSE06 single point, 3 runs (163 atoms): 412 to 767 s each on 16 vCPUs (AMD EPYC, Intel Xeon)."]}